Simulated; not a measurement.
{"formula": "LaNi5", "space_group": "P6/mmm", "property": "relaxed structure and ground state", "method": {"name": "LDA", "program": "dft", "in_general": "The crystal is relaxed with density functional theory in a plane-wave PAW code, using LDA, the local density approximation, with spin. DFT starts from a learned potential's guess (PET-MAD or PET-OMat) where that lies near the starting structure, and from the starting structure too where the guess goes far. A few collinear magnetic orders are tried wherever a moment survives, and the relaxation keeps the starting symmetry unless such an order lowers it. All this is at 0 K, for perfectly ordered crystals, without zero-point energy, spin–orbit coupling, a Hubbard U or long-range dispersion forces.", "caveats": ["Its PAW files were made for PBE, and in tests two programs' LDA formation energies typically differed by 0.01 eV per atom, and by 0.02 in oxides."]}, "notes": ["This is the lowest state found from seven collinear starts."], "values": {"volume_Å3_per_atom": 13.21, "density_g_per_cm3": 9.06, "formation_energy_eV_per_atom": -0.274, "band_gap_eV": 0.0, "magnetic_order": "ferromagnetic", "net_spin_moment_μB_per_formula_unit": 0.29, "largest_atomic_spin_moment_μB": 0.08}, "structure": {"cell": {"a": 4.866, "c": 3.865}, "sites": [["La", "1a", 0, 0, 0], ["Ni", "2c", "1/3", "2/3", 0], ["Ni", "3g", 0.5, 0, 0.5]], "relaxed_in": "LDA", "starting_structure": "a measured one from the Crystallography Open Database", "before_relaxation": {"space_group": "P6/mmm", "cell": {"a": 5.013, "c": 3.987}, "sites": [["La", "1a", 0, 0, 0], ["Ni", "2c", "1/3", "2/3", 0], ["Ni", "3g", 0.5, 0, 0.5]]}}, "measured": ["Measured at an unlisted temperature: a = 5.013 Å and c = 3.987 Å (Kisi et al., Journal of Alloys and Compounds, 1992; COD 1000025). The relaxed volume is 8.7% smaller."], "notes_on_the_results": {"notes": ["Relaxed LaNi₅: space group P6/mmm, 6 atoms in the primitive cell, 13.21 Å³ per atom, 9.06 g/cm³", "Neighbours: La has 18 Ni (6 at 2.81 and 12 at 3.11 Å) and 2 La at 3.86 Å. Ni1 has 9 Ni (6 at 2.39 and 3 at 2.81 Å) and 3 La at 2.81 Å. Ni2 has 8 Ni (4 at 2.39 and 4 at 2.43 Å) and 4 La at 3.11 Å [icosahedron].", "Formation energy: −0.274 eV per atom, from double hcp La (space group P6_3/mmc) and ferromagnetic fcc Ni (space group Fm-3m).", "Magnetism: ferromagnetic, with a net moment of 0.29 μB per formula unit (μ₀M = 0.043 T). The moments within atomic spheres, whose radii are about 0.4 of each atom's shortest bond and so grow with it, are Ni1 0.05, Ni2 0.08 μB. DFT often gives a metal weak moments that the real one lacks, so these may not be real.", "Band gap (LDA): none, so it is a metal. The density of states at the Fermi level, averaged over about 0.1 eV, is 1.28 per eV per atom. Its spin polarisation is 3%, in favour of the majority spin."]}, "run_times": {"this_calculation": ["LDA single point, 13 runs: from 4 s (6 atoms, 441 k-points, light settings) to 55 s (12 atoms, 288 k-points, spin-polarised, light settings) on 4 vCPUs, summing to 4.0 min.", "LDA relaxation (6 atoms, 640 k-points, spin-polarised, 6 steps): 25 s on 4 vCPUs (AMD EPYC).", "LDA single point with band energies (6 atoms, 1,300 k-points, bands at 234 k-points, spin-polarised): 29 s on 4 vCPUs (AMD EPYC).", "Together these used 19 vCPU-minutes."]}}